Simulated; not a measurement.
{"material": "amorphous Sc₀.₅Ti₀.₅O₁.₂₇N₀.₃₂ on monolayer WS₂", "family": "amorphous insulators on monolayer channels", "design": {"channel": "WS2", "host": "Ti", "guest": "Sc", "share": 0.5, "nitrogen": 0.2}, "what": "one periodic stack of amorphous Sc₀.₅Ti₀.₅O₁.₂₇N₀.₃₂ and monolayer WS₂, with two interfaces", "formula": "Sc23Ti23W12H8N15O62S24", "method": "A stack is periodic, with one perfect trigonal prismatic sheet of 12 formula units between the two faces of a film of the insulator. The film was melted and quenched alone by the learned potential PET-MAD, with every mass set to 25 u, and four hydrogens on each face, which extra anions balance (two H₂O in an oxide). Restraints kept it within 21 Å, the anions apart, and each hydrogen on an anion near its face. That potential, with D3's dispersion, laid the sheet on the film and set the stack's height. Then r²SCAN+rVV10 relaxed its atoms for up to about eight steps at Γ, and r²SCAN at one other k-point lined up the sheet and the film's middle by the potentials at their atoms. The insulator's edges are medians over 6 cells of the glass alone, which PET-MAD quenched and r²SCAN relaxed. They are from PBE0 with 1/ε∞ of exact exchange, in one snapshot of PET-MAD's zero-point and 300 K vibrations. The sheet is cut from the 2H crystal, as r²SCAN+rVV10 relaxes that. Its edges are the free sheet's in HSE06, each moved as spin–orbit coupling moves r²SCAN's. The code is our DFT code, but for the crystal, the spin–orbit shifts and the glass's ε∞, which are VASP's.", "check_against_measurements": {"summary": "This method failed its check, against 20 barriers for holes by photoemission on MoS₂ and WS₂ of one or more layers. A change of insulator was 1.31 eV off (root mean square), where 0.5 was allowed and predicting no change gives 1.28. The values were 1.0 eV off, and the worst, one each of TiO₂ and ZnO, 2.5 eV. Three changes of channel on silica were 0.95 eV off, against 0.57. Six conduction edges by internal photoemission were from 0.4 eV too low to 1.4 eV too high. These figures are from before hydrogen was tethered to the anions in the melt. The channel's gap, which the barrier for electrons subtracts, is unchecked, as are the density, the permittivity and the bonds.", "properties": {}}, "caveats": ["The barriers rest on the dipoles of the film's faces, which the potential and the assumed amount of hydrogen set, and the standard errors leave that out. The potential feels no long-range field, and nothing keeps a film unpolarised. So a stack's barriers are for the film's middle, between faces whose own can differ by 2 eV. An insulator that is grown on a sheet may meet it quite differently, and its screening of the sheet's gap isn't included.", "A stack has a gap if r²SCAN gives it over 0.3 eV at its one k-point. The others are averaged in, and the mean is unsound if they are the majority.", "By our own rule, a cell is partly crystallised if its cations' strongest Bragg peak is over half a perfect crystal's. Glassy ones have 0.15 to 0.4 of it, and some lie between.", "The hybrid's gaps of these glasses can miss those of real films by about 2 eV either way. Silica's is 9.9 eV against a measured 8.9 (Afanas'ev and Stesmans, 2000).", "The quick quench leaves defects in some films, such as molecules of water, or silicon with under four anions."], "this_stack": {"electron_barrier_ev": 0.81, "hole_barrier_ev": 1.109, "r2scan_gap_at_one_k_point_ev": 2.206}, "mean_of_all_stacks": {"electron_barrier_ev": 0.72, "hole_barrier_ev": 1.196, "percent_with_a_gap": 100.0}, "partly_crystallised": false, "strongest_bragg_peak_of_the_cations": 0.197, "closest_pair_across_without_hydrogen": {"atoms": "S–O", "angstrom": 2.9}, "hydrogens_on_no_anion": 0, "oxygens_with_two_or_more_hydrogens": 0, "quench_ps": 14.1, "structure_from_learned_potential": {"lattice_angstrom": [[10.97, 0.0, 0.0], [-5.485, 9.5, 0.0], [0.0, 0.0, 23.534]], "sites_fractional": [["W", 0.1626, 0.6448, 0.0707], ["S", 0.8294, 0.3119, 0.0049], ["S", 0.8293, 0.3104, 0.1374], ["W", 0.3289, 0.9787, 0.0705], ["S", 0.9946, 0.643, 0.0052], ["S", 0.9963, 0.6451, 0.1376], ["W", 0.1622, 0.1442, 0.0712], ["S", 0.8297, 0.8092, 0.0048], ["S", 0.8286, 0.8111, 0.1367], ["W", 0.3286, 0.478, 0.0704], ["S", 0.9968, 0.1443, 0.0045], ["S", 0.9949, 0.1445, 0.1372], ["W", 0.496, 0.8123, 0.0696], ["S", 0.1621, 0.478, 0.0041], ["S", 0.1626, 0.4785, 0.1368], ["W", 0.4953, 0.3107, 0.0717], ["S", 0.1618, 0.9781, 0.0046], ["S", 0.1625, 0.9779, 0.1375], ["W", 0.6624, 0.6436, 0.0701], ["S", 0.3299, 0.3117, 0.0052], ["S", 0.3285, 0.3126, 0.1375], ["W", 0.829, 0.9779, 0.0704], ["S", 0.4958, 0.6443, 0.0035], ["S", 0.4973, 0.6456, 0.135], ["W", 0.6622, 0.144, 0.0708], ["S", 0.3281, 0.8113, 0.0037], ["S", 0.3296, 0.8129, 0.136], ["W", 0.8286, 0.4775, 0.0717], ["S", 0.4961, 0.1456, 0.0045], ["S", 0.4959, 0.1443, 0.1375], ["W", 0.9965, 0.8113, 0.071], ["S", 0.6614, 0.475, 0.0054], ["S", 0.6618, 0.4792, 0.1372], ["W", 0.9962, 0.311, 0.0706], ["S", 0.6631, 0.9788, 0.0036], ["S", 0.6618, 0.9772, 0.1365], ["N", 0.307, 0.2359, 0.4883], ["O", 0.9017, 0.6948, 0.5374], ["O", 0.8691, 0.9342, 0.7142], ["O", 0.7265, 0.7265, 0.7879], ["Sc", 0.1335, 0.5574, 0.7311], ["O", 0.5051, 0.7893, 0.8516], ["O", 0.417, 0.4056, 0.7029], ["Ti", 0.2863, 0.8317, 0.4242], ["Sc", 0.7079, 0.5373, 0.4236], ["Sc", 0.3356, 0.2611, 0.7867], ["Ti", 0.5717, 0.5477, 0.7417], ["O", 0.1445, 0.724, 0.6821], ["Sc", 0.3911, 0.536, 0.6429], ["Ti", 0.0482, 0.6746, 0.5095], ["N", 0.0146, 0.1967, 0.6742], ["O", 0.7021, 0.387, 0.255], ["O", 0.831, 0.5466, 0.3524], ["O", 0.6242, 0.674, 0.3389], ["O", 0.6592, 0.7261, 0.5732], ["O", 0.9455, 0.4591, 0.6864], ["O", 0.0868, 0.2315, 0.288], ["O", 0.9218, 0.6702, 0.7996], ["O", 0.9813, 0.2397, 0.8811], ["Ti", 0.0046, 0.5915, 0.3989], ["O", 0.3677, 0.5574, 0.5176], ["Ti", 0.8517, 0.4314, 0.3029], ["Ti", 0.7664, 0.8255, 0.6383], ["O", 0.6172, 0.4494, 0.5007], ["O", 0.4957, 0.187, 0.5743], ["Ti", 0.8589, 0.7309, 0.8648], ["O", 0.7071, 0.4412, 0.6262], ["Sc", 0.2025, 0.6757, 0.6104], ["Ti", 0.392, 0.7875, 0.7974], ["N", 0.0155, 0.518, 0.5572], ["O", 0.3609, 0.6748, 0.7327], ["O", 0.9075, 0.9432, 0.5945], ["Sc", 0.3414, 0.0416, 0.5318], ["O", 0.1629, 0.0614, 0.3737], ["Sc", 0.5308, 0.1004, 0.7542], ["O", 0.7267, 0.5663, 0.8891], ["Ti", 0.4389, 0.4851, 0.3542], ["Ti", 0.5801, 0.0139, 0.4634], ["O", 0.5365, 0.9619, 0.2609], ["O", 0.855, 0.0947, 0.7958], ["Sc", 0.7838, 0.4857, 0.5503], ["Sc", 0.5867, 0.0929, 0.6149], ["Sc", 0.6862, 0.8409, 0.3997], ["O", 0.0227, 0.2883, 0.4089], ["Sc", 0.9978, 0.9069, 0.4117], ["O", 0.7493, 0.242, 0.7574], ["O", 0.0381, 0.3959, 0.7845], ["O", 0.4887, 0.4629, 0.8085], ["O", 0.0444, 0.5399, 0.3149], ["O", 0.7847, 0.2282, 0.6397], ["Sc", 0.4148, 0.2521, 0.639], ["O", 0.4421, 0.1418, 0.3192], ["O", 0.3317, 0.9317, 0.7831], ["Sc", 0.6955, 0.8854, 0.8153], ["N", 0.3188, 0.8387, 0.3462], ["O", 0.0365, 0.8012, 0.8911], ["O", 0.3648, 0.6824, 0.2398], ["Ti", 0.8872, 0.2777, 0.8179], ["N", 0.5809, 0.9339, 0.756], ["O", 0.5271, 0.9751, 0.5413], ["Ti", 0.0141, 0.1153, 0.8493], ["O", 0.7869, 0.3454, 0.8656], ["N", 0.6274, 0.9983, 0.3822], ["O", 0.4076, 0.72, 0.6121], ["Ti", 0.3371, 0.6022, 0.4433], ["N", 0.4106, 0.0316, 0.4448], ["Ti", 0.134, 0.1515, 0.5345], ["O", 0.6929, 0.8988, 0.4837], ["O", 0.677, 0.9477, 0.6447], ["O", 0.1967, 0.6704, 0.812], ["O", 0.7998, 0.7502, 0.4348], ["O", 0.6955, 0.4791, 0.7434], ["O", 0.4508, 0.4187, 0.2794], ["O", 0.3363, 0.5748, 0.3591], ["Ti", 0.8858, 0.7681, 0.7385], ["O", 0.2677, 0.1282, 0.7009], ["Sc", 0.5186, 0.7774, 0.5382], ["O", 0.8408, 0.7116, 0.6682], ["O", 0.0741, 0.9014, 0.7505], ["N", 0.8817, 0.5004, 0.4585], ["Ti", 0.4364, 0.4222, 0.5102], ["N", 0.4357, 0.7915, 0.4522], ["Sc", 0.3579, 0.182, 0.4034], ["N", 0.8671, 0.9233, 0.8741], ["Ti", 0.5404, 0.3251, 0.2953], ["O", 0.2201, 0.0962, 0.5869], ["O", 0.4101, 0.4033, 0.5887], ["O", 0.496, 0.5431, 0.4321], ["Sc", 0.8297, 0.838, 0.5204], ["N", 0.8931, 0.0227, 0.3765], ["N", 0.4259, 0.9491, 0.6672], ["O", 0.0266, 0.9984, 0.4882], ["Sc", 0.2451, 0.9249, 0.7015], ["O", 0.2857, 0.3182, 0.376], ["Ti", 0.8214, 0.1542, 0.3909], ["Sc", 0.0009, 0.344, 0.6214], ["O", 0.5567, 0.2185, 0.6851], ["Ti", 0.7565, 0.3775, 0.687], ["O", 0.7687, 0.1848, 0.4638], ["O", 0.2171, 0.8146, 0.5429], ["O", 0.1905, 0.4973, 0.6512], ["O", 0.8008, 0.2686, 0.3365], ["O", 0.578, 0.6811, 0.6861], ["Ti", 0.5034, 0.8374, 0.6858], ["Sc", 0.2536, 0.6516, 0.3062], ["N", 0.2201, 0.1788, 0.8745], ["Sc", 0.8088, 0.1001, 0.7061], ["N", 0.1561, 0.5855, 0.4424], ["Ti", 0.0869, 0.1868, 0.3624], ["O", 0.4903, 0.2225, 0.8084], ["N", 0.0838, 0.7759, 0.4279], ["Sc", 0.128, 0.8031, 0.82], ["O", 0.5518, 0.377, 0.3721], ["Sc", 0.9951, 0.3804, 0.4837], ["Sc", 0.6557, 0.4134, 0.8287], ["Ti", 0.49, 0.9969, 0.3295], ["O", 0.1186, 0.1726, 0.7785], ["Ti", 0.0703, 0.0885, 0.7078], ["O", 0.0568, 0.2716, 0.5433], ["H", 0.6548, 0.6884, 0.3], ["H", 0.4861, 0.8673, 0.2439], ["H", 0.1757, 0.2797, 0.2683], ["H", 0.3999, 0.6365, 0.2154], ["H", 0.2548, 0.2558, 0.9047], ["H", 0.8537, 0.9345, 0.9165], ["H", 0.8192, 0.3719, 0.9043], ["H", 0.2384, 0.1044, 0.8922]]}, "structure_after_r2scan": {"lattice_angstrom": [[10.97, 0.0, 0.0], [-5.485, 9.5, 0.0], [0.0, 0.0, 23.534]], "sites_fractional": [["W", 0.1816, 0.6227, 0.0703], ["S", 0.8482, 0.2896, 0.0043], ["S", 0.8483, 0.289, 0.1378], ["W", 0.3482, 0.9568, 0.0699], ["S", 0.0141, 0.6215, 0.0039], ["S", 0.0154, 0.6232, 0.1375], ["W", 0.1813, 0.1224, 0.0709], ["S", 0.8482, 0.7882, 0.0037], ["S", 0.8476, 0.7886, 0.1365], ["W", 0.3481, 0.4565, 0.0705], ["S", 0.0158, 0.1233, 0.004], ["S", 0.0141, 0.1219, 0.1373], ["W", 0.5145, 0.7895, 0.0697], ["S", 0.1813, 0.4556, 0.0036], ["S", 0.1814, 0.4563, 0.1372], ["W", 0.5151, 0.289, 0.0711], ["S", 0.1815, 0.957, 0.0036], ["S", 0.1816, 0.9557, 0.1372], ["W", 0.6809, 0.6218, 0.0695], ["S", 0.349, 0.2896, 0.0047], ["S", 0.3479, 0.2896, 0.1376], ["W", 0.848, 0.956, 0.0702], ["S", 0.514, 0.6222, 0.0029], ["S", 0.5163, 0.6236, 0.1361], ["W", 0.6815, 0.1227, 0.0708], ["S", 0.3474, 0.7894, 0.003], ["S", 0.3481, 0.7911, 0.136], ["W", 0.8479, 0.4557, 0.0712], ["S", 0.5157, 0.1236, 0.0037], ["S", 0.5145, 0.1222, 0.1375], ["W", 0.0153, 0.7893, 0.0702], ["S", 0.6809, 0.4533, 0.0042], ["S", 0.681, 0.4576, 0.1367], ["W", 0.015, 0.2894, 0.0706], ["S", 0.6814, 0.9569, 0.0034], ["S", 0.6812, 0.9551, 0.1368], ["N", 0.3049, 0.248, 0.4856], ["O", 0.8964, 0.7011, 0.5371], ["O", 0.862, 0.9419, 0.7154], ["O", 0.7134, 0.7324, 0.7886], ["Sc", 0.1252, 0.5621, 0.7305], ["O", 0.4926, 0.793, 0.8532], ["O", 0.4095, 0.4105, 0.7029], ["Ti", 0.2826, 0.8393, 0.4243], ["Sc", 0.7058, 0.546, 0.4228], ["Sc", 0.3269, 0.2691, 0.7844], ["Ti", 0.5658, 0.5553, 0.7419], ["O", 0.1379, 0.7292, 0.6809], ["Sc", 0.3825, 0.5407, 0.6432], ["Ti", 0.0419, 0.6807, 0.5087], ["N", 0.0069, 0.2033, 0.6744], ["O", 0.7022, 0.3914, 0.2553], ["O", 0.8286, 0.5513, 0.3515], ["O", 0.6257, 0.6784, 0.3409], ["O", 0.6536, 0.7334, 0.5734], ["O", 0.9371, 0.4638, 0.6873], ["O", 0.0755, 0.2427, 0.287], ["O", 0.9103, 0.6784, 0.803], ["O", 0.9728, 0.2451, 0.8817], ["Ti", 0.0027, 0.6, 0.3982], ["O", 0.3672, 0.5692, 0.5172], ["Ti", 0.8549, 0.4399, 0.3018], ["Ti", 0.7573, 0.8285, 0.6392], ["O", 0.6161, 0.4611, 0.5007], ["O", 0.4906, 0.1943, 0.5748], ["Ti", 0.8521, 0.7357, 0.8693], ["O", 0.701, 0.4487, 0.6267], ["Sc", 0.1962, 0.6814, 0.6094], ["Ti", 0.3821, 0.7915, 0.7977], ["N", 0.0062, 0.5229, 0.557], ["O", 0.3522, 0.6791, 0.7328], ["O", 0.9015, 0.9442, 0.5966], ["Sc", 0.3378, 0.0452, 0.5323], ["O", 0.1573, 0.0694, 0.3728], ["Sc", 0.5226, 0.1062, 0.7547], ["O", 0.714, 0.5704, 0.8911], ["Ti", 0.4357, 0.492, 0.3533], ["Ti", 0.5762, 0.0219, 0.4627], ["O", 0.5272, 0.9538, 0.26], ["O", 0.8454, 0.0993, 0.7973], ["Sc", 0.7798, 0.4923, 0.5511], ["Sc", 0.5805, 0.0992, 0.6158], ["Sc", 0.6838, 0.8496, 0.3995], ["O", 0.0197, 0.2923, 0.4086], ["Sc", 0.9944, 0.9161, 0.4122], ["O", 0.7407, 0.2442, 0.7575], ["O", 0.0295, 0.3969, 0.7834], ["O", 0.4797, 0.4704, 0.8082], ["O", 0.0474, 0.5517, 0.3131], ["O", 0.7778, 0.2334, 0.6408], ["Sc", 0.4077, 0.2581, 0.6385], ["O", 0.4411, 0.148, 0.3181], ["O", 0.3238, 0.9359, 0.7844], ["Sc", 0.6841, 0.8903, 0.8191], ["N", 0.3172, 0.8433, 0.3463], ["O", 0.0288, 0.7986, 0.8949], ["O", 0.375, 0.6664, 0.2403], ["Ti", 0.8792, 0.2834, 0.8182], ["N", 0.5725, 0.9369, 0.7574], ["O", 0.521, 0.984, 0.5411], ["Ti", 0.0057, 0.1216, 0.8491], ["O", 0.7812, 0.3576, 0.8644], ["N", 0.6235, 0.0072, 0.3815], ["O", 0.401, 0.7262, 0.6124], ["Ti", 0.3352, 0.611, 0.4431], ["N", 0.4053, 0.038, 0.4448], ["Ti", 0.1353, 0.1641, 0.532], ["O", 0.6884, 0.9057, 0.4838], ["O", 0.6697, 0.9523, 0.6455], ["O", 0.1846, 0.674, 0.8102], ["O", 0.7963, 0.7589, 0.4355], ["O", 0.6866, 0.4829, 0.7451], ["O", 0.4539, 0.4281, 0.2787], ["O", 0.3365, 0.5855, 0.3585], ["Ti", 0.8768, 0.778, 0.7415], ["O", 0.2582, 0.1311, 0.6995], ["Sc", 0.5136, 0.7874, 0.5386], ["O", 0.8288, 0.715, 0.6719], ["O", 0.0673, 0.9041, 0.7522], ["N", 0.8778, 0.507, 0.4572], ["Ti", 0.4358, 0.4332, 0.5098], ["N", 0.4337, 0.801, 0.452], ["Sc", 0.3537, 0.1895, 0.4024], ["N", 0.863, 0.9291, 0.8753], ["Ti", 0.542, 0.3333, 0.2962], ["O", 0.2164, 0.1029, 0.5846], ["O", 0.4016, 0.4091, 0.5882], ["O", 0.4876, 0.5456, 0.4319], ["Sc", 0.8253, 0.8453, 0.5213], ["N", 0.8871, 0.0279, 0.3765], ["N", 0.4203, 0.9561, 0.6689], ["O", 0.0226, 0.0068, 0.4889], ["Sc", 0.2371, 0.9283, 0.7028], ["O", 0.2816, 0.3248, 0.3724], ["Ti", 0.8183, 0.1614, 0.3908], ["Sc", 0.9922, 0.3481, 0.6211], ["O", 0.5499, 0.2255, 0.6854], ["Ti", 0.748, 0.3837, 0.6877], ["O", 0.7662, 0.1909, 0.4637], ["O", 0.2129, 0.8193, 0.541], ["O", 0.1821, 0.5037, 0.6505], ["O", 0.804, 0.2793, 0.3367], ["O", 0.5682, 0.6855, 0.6857], ["Ti", 0.4963, 0.8422, 0.6868], ["Sc", 0.2561, 0.6584, 0.3031], ["N", 0.2162, 0.1954, 0.8728], ["Sc", 0.8008, 0.1052, 0.7074], ["N", 0.153, 0.5913, 0.4416], ["Ti", 0.0821, 0.1938, 0.3606], ["O", 0.479, 0.2284, 0.8073], ["N", 0.0804, 0.7836, 0.4268], ["Sc", 0.1189, 0.8074, 0.8219], ["O", 0.5481, 0.3823, 0.3729], ["Sc", 0.9893, 0.3854, 0.4831], ["Sc", 0.6418, 0.419, 0.83], ["Ti", 0.4858, 0.0003, 0.3277], ["O", 0.1074, 0.1725, 0.7775], ["Ti", 0.0617, 0.093, 0.7062], ["O", 0.0541, 0.2809, 0.5426], ["H", 0.6632, 0.6938, 0.3028], ["H", 0.4929, 0.859, 0.2447], ["H", 0.1545, 0.2707, 0.2618], ["H", 0.4109, 0.6045, 0.2317], ["H", 0.2495, 0.277, 0.9007], ["H", 0.8521, 0.9467, 0.9173], ["H", 0.8243, 0.4026, 0.8999], ["H", 0.241, 0.1275, 0.8922]]}, "definitions": "The barrier for holes is the channel's valence edge less the insulator's, and that for electrons is the insulator's conduction edge less the channel's. By our own rule, the glass's valence edge passes over one filled level for every 20 anions, which in oxides usually puts it 0.2 to 0.7 eV under the highest, and with nitrogen can put it further. Its conduction edge passes over up to as many empty levels that are spread over fewer than ten atoms.", "run_times": ["r²SCAN and HSE06 on the channel in our DFT code, 2 runs (3 to 12 atoms): 22 to 28 s each on 16 vCPUs (AMD EPYC, Intel Xeon).", "melt, quench and vibrations of the glass with PET-MAD, 6 runs (109 atoms): 969 to 2,517 s each on 4 vCPUs (AMD EPYC, Intel Xeon).", "r²SCAN relaxation of the glass in our DFT code, 6 runs (109 atoms): 212 to 484 s each on 16 vCPUs (AMD EPYC).", "levels of the glass in our DFT code, once with HSE06 and twice with dielectric-dependent PBE0, 6 runs (109 atoms): 294 to 658 s each on 16 vCPUs (AMD EPYC, Intel Xeon).", "melt and quench of the film with PET-MAD, 16 runs (131 atoms): 797 to 1,098 s each on 4 vCPUs (Intel Xeon).", "relaxation of the sheet on the film with PET-MAD and D3, 16 runs (167 atoms): 340 to 648 s each on 4 vCPUs (AMD EPYC, Intel Xeon).", "r²SCAN+rVV10 relaxation of the stack in our DFT code, 16 runs (167 atoms): 54 to 185 s each on 16 vCPUs (AMD EPYC, Intel Xeon)."]}